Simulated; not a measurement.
{"formula": "RbPO3", "space_group": "Pnma", "property": "Bader charges", "method": {"name": "r²SCAN, with Bader's analysis of the density", "program": "our DFT code", "known_error": "In our tests on over 100 crystals, our DFT code's and VASP's mean charges of an element differed by 0.01 e in the median, and by about 0.3 e at most, in perchlorates, where our DFT code's match a calculation with all the electrons."}, "notes": ["Sites are numbered by element in the order of the structure's list, and are given only where an element's atoms differ by 0.05 e or more.", "A Bader charge is not an oxidation state: in a salt it's usually smaller, and in an alloy it also counts how the atoms share the space.", "Our own script averages the atoms' charges, and gives any maximum of the density on a bond between two like atoms of a non-metal or metalloid to those atoms.", "The remaining notes are on the crystal's structure and ground state.", "A real form can lie above another if it is made at high pressure or temperature. DFT can also misrank two forms, as r²SCAN puts rutile above anatase, and hcp Co above bcc.", "The gap in r²SCAN is typically 20 to 30% too narrow, by our tests."], "structure": {"cell": {"a": 4.524, "b": 6.114, "c": 12.796}, "sites": [["Rb", "4c", 0.2228, 0.25, 0.0948], ["P", "4c", 0.3286, 0.25, 0.8248], ["O", "4c", 0.1718, 0.25, 0.7115], ["O", "8d", 0.229, 0.54, 0.3798]], "relaxed_in": "r²SCAN", "starting_structure": "a calculated one from the Materials Project"}, "values": {"mean_charges_e": {"Rb": 0.91, "P": 3.85, "O": -1.58}, "charges_of_unlike_sites_e": {"O1": -1.62, "O2": -1.57}, "mean_basin_volumes_Å3": {"Rb": 27.4, "P": 3.0, "O": 18.3}}, "ground_state": {"method": "r²SCAN", "program": "our DFT code", "energy_above_hull_meV_per_atom": 12, "magnetic_order": "none"}, "notes_on_the_results": {"notes": ["The basins leave out 4% of the cell, where the density is under 0.001 electrons per bohr³.", "The remaining notes are on the crystal's structure and ground state.", "The crystal lies 12 meV per atom above another structure of this formula, a measured one (COD 2310557) in space group P2_1/c."]}, "run_times": {"this_property": ["Our DFT code, r²SCAN single point with Bader charges (20 atoms, 96 k-points): 35 s on 4 vCPUs (AMD EPYC)."]}}